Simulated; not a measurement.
{"formula": "LaCoZn2", "space_group": "Cmcm", "property": "relaxed structure and formation energy", "method": {"name": "r²SCAN", "program": "dft", "known_error": "On magnetic metals in our tests, it missed measured formation enthalpies by 0.08 eV per atom and volumes by 2% on average. Its competing phases and elements may have used one too. Put on one zero, their energies agreed within 0.13 meV per atom in nine of ten, but about one magnetic run in fifty ended in another state."}, "notes": ["A learned potential took the relaxation's first steps, and DFT finished it. No distortion of lower symmetry was looked for, except any that an order of spins or orbitals brings, so the crystal may be unstable against one.", "The hull is built from a list of measured and predicted phases of these elements, in the same method. Most of those were relaxed by a learned potential and then loosely by DFT, which in a few left the potential's cell as it was.", "In our tests the cohesive energies of 22 transition metals missed by 0.4 eV per atom on average, and a compound carries its elements' errors in proportion.", "The states at the Fermi level are averaged over about 0.1 eV.", "The formation energy is relative to double hcp La, ferromagnetic fcc Co (lower in r²SCAN than its usual form) and hcp Zn.", "r²SCAN puts the magnetic metals Cr, Fe and Co too low in energy beside many of their compounds, so one that has been made can seem unstable, most of all where that element is among its competing phases. In our tests, the formation energies of CoSb, Co₂P, Zr₂Co, HfCo₂, FeGe, FeSi and Cr₃Si lay about 0.1 to 0.2 eV per atom above measured ones, but those of Pt's alloys with Cr or Fe (CrPt₃, FePt, FePt₃ and Fe₃Pt) lay about as far below.", "r²SCAN can give a metal moments that are too large, or that the real one lacks, and can choose the wrong order."], "caution": "Some of these results are doubtful; see the notes after them.", "values": {"formation_energy_eV_per_atom": -0.209, "energy_above_hull_meV_per_atom": 91, "cohesive_energy_eV_per_atom": 3.11, "band_gap_eV": 0.0, "states_at_fermi_level_per_eV_per_atom": 0.46, "unenhanced_sommerfeld_coefficient_mJ_per_K2_per_mol_of_atoms": 1.09, "density_g_per_cm3": 7.35, "volume_Å3_per_atom": 18.56, "magnetic_order": "antiferromagnetic", "kind_of_order_is_decided_in_this_method": false, "net_moment_μB_per_formula_unit": 0.0, "dimensions_of_bonding": 3, "is_polar": false, "nearest_neighbours_Å": {"La–Co": 2.5, "Co–Zn": 2.54}, "neighbours": {"La": "3 Co (1 at 2.50 and 2 at 3.10 Å), 10 Zn (2 at 3.18, 4 at 3.24 and 4 at 3.28 Å) and 4 La (2 at 3.95 and 2 at 3.96 Å)", "Co": "3 La (1 at 2.50 and 2 at 3.10 Å) and 6 Zn (4 at 2.54 and 2 at 2.61 Å)", "Zn": "3 Co (2 at 2.54 and 1 at 2.61 Å), 3 Zn (2 at 2.67 and 1 at 3.09 Å) and 5 La (1 at 3.18, 2 at 3.24 and 2 at 3.28 Å)"}, "shortest_distances_of_other_pairs_Å": {"Co–Co": 3.95}, "lowest_mixture_of_other_formulas": [{"formula": "LaZn2", "space_group": "Imma", "share_of_atoms": 0.75, "formation_energy_eV_per_atom": -0.4, "structure_is_from": "the Materials Project"}, {"formula": "Co", "share_of_atoms": 0.25}], "energy_above_that_mixture_meV_per_atom": 91}, "structure": {"cell": {"a": 3.95, "b": 9.792, "c": 7.676}, "sites": [["La", "4c", 0, 0.0495, 0.25], ["Co", "4c", 0, 0.7941, 0.25], ["Zn", "8f", 0, 0.3331, 0.0485]], "relaxed_in": "r²SCAN", "before_relaxation": {"source": "a calculated one from the Alexandria database", "space_group": "Cmcm", "cell": {"a": 4.126, "b": 9.726, "c": 7.413}, "sites": [["La", "4c", 0, 0.0508, 0.25], ["Co", "4c", 0, 0.7977, 0.25], ["Zn", "8f", 0, 0.3363, 0.0521]]}}, "notes_on_the_results": {"notes": ["Another structure of this formula, one from Alexandria in space group Cmcm too, with much the same sites but 2% smaller in volume, lies 7 meV per atom above the crystal.", "The magnetic order is undecided, since the lowest states are too close to rank with confidence."]}, "run_times": {"relaxation_and_ground_state": ["The learned potential PET-OMat, first guess at the structure, which DFT may not use (8 atoms): 10 s on 4 vCPUs (AMD EPYC).", "r²SCAN single point, 7 runs (8 atoms): from 13 s (72 k-points, spin-polarised) to 40 s (288 k-points, spin-polarised, light settings) on 4 vCPUs (AMD EPYC), summing to 3.4 min.", "r²SCAN single point, 12 runs (spin-polarised): from 12 s (16 atoms, 144 k-points, light settings) to 34 s (32 atoms, 100 k-points, light settings) on 16 vCPUs (AMD EPYC), summing to 4.1 min.", "r²SCAN relaxation, 3 runs (spin-polarised): from 15 s (16 atoms, 126 k-points, 5 steps) to 59 s (16 atoms, 320 k-points, 6 steps) on 16 vCPUs (AMD EPYC), summing to 1.7 min.", "r²SCAN single point with band energies (16 atoms, 320 k-points, bands at 158 k-points, spin-polarised): 72 s on 16 vCPUs (AMD EPYC).", "Together these used 2.1 vCPU-hours."]}}